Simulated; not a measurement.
{"formula": "Ti10Sn7", "space_group": "P-31m", "property": "relaxed structure and formation energy", "method": {"name": "r²SCAN", "program": "dft", "known_error": "On alloys and other crystals with few anions or none in our tests, it missed measured formation enthalpies by 0.05 eV per atom and volumes by 1.5% on average. Its competing phases and elements may have used any of our builds. Put on one zero, their energies agreed within 0.13 meV per atom in nine of ten, but about one magnetic run in fifty ended in another state."}, "notes": ["A learned potential took the relaxation's first steps, and DFT finished it. No distortion of lower symmetry was looked for, except any that an order of spins or orbitals brings, so the crystal may be unstable against one.", "The values with spin–orbit coupling rest on a further run, with no atom moved and the spins started along c. All the others leave it out.", "The hull is built from a list of measured and predicted phases of these elements, in the same method. Most of those were relaxed by a learned potential and then loosely by DFT, which in a few left the potential's cell as it was.", "In our tests the cohesive energies of 22 transition metals missed by 0.4 eV per atom on average, and a compound carries its elements' errors in proportion.", "The states at the Fermi level are averaged over about 0.1 eV.", "A label such as Ti1 counts that element's sites, in the structure's order.", "The formation energy is relative to ω-Ti (lower in r²SCAN than its usual form) and grey Sn.", "Our list of phases has no other structure of this formula, so none was compared.", "r²SCAN puts grey tin, the reference for Sn, about 0.1 eV per atom too far below white tin, the metal (against the real difference in Mehl et al., arXiv:2010.07168). So a metal's formation energy can be about 0.1 eV too high for each Sn atom, as our fit to measured intermetallics also finds, with a wide scatter. That changes its energy above the hull only where elemental Sn is a competing phase."], "caution": "Some of these results are doubtful; see the notes after them.", "values": {"formation_energy_eV_per_atom": -0.391, "energy_above_hull_meV_per_atom": 1, "cohesive_energy_eV_per_atom": 4.49, "band_gap_eV": 0.0, "states_at_fermi_level_per_eV_per_atom": 0.61, "unenhanced_sommerfeld_coefficient_mJ_per_K2_per_mol_of_atoms": 1.45, "density_g_per_cm3": 6.68, "volume_Å3_per_atom": 19.14, "magnetic_order": "antiferromagnetic", "kind_of_order_is_decided_in_this_method": false, "net_moment_μB_per_formula_unit": 0.0, "formation_energy_with_spin_orbit_eV_per_atom": -0.392, "band_gap_with_spin_orbit_eV": 0.0, "states_at_fermi_level_with_spin_orbit_per_eV_per_atom": 0.62, "dimensions_of_bonding": 3, "is_polar": false, "nearest_neighbours_Å": {"Ti–Sn": 2.68, "Ti–Ti": 2.79}, "neighbours": {"Ti1": "8 Ti (2 at 2.79 and 6 at 3.37 Å) and 6 Sn at 2.89 Å", "Ti2": "8 Ti (2 at 2.79 and 6 at 3.29 Å) and 6 Sn at 2.92 Å", "Ti3": "6 Sn at 2.68 to 3.01 Å and 6 Ti (2 at 3.29, 2 at 3.37 and 2 at 3.41 Å)", "Sn1": "6 Ti at 2.68 Å [octahedron]", "Sn2": "9 Ti at 2.82 to 3.01 Å and 1 Sn at 3.31 Å"}, "lowest_mixture_of_other_formulas": [{"formula": "Ti5Sn3", "space_group": "P6_3/mcm", "share_of_atoms": 0.538, "formation_energy_eV_per_atom": -0.388, "structure_is_from": "the Materials Project"}, {"formula": "Ti6Sn5", "space_group": "P6_3/mmc", "share_of_atoms": 0.462, "formation_energy_eV_per_atom": -0.397, "structure_is_from": "the Materials Project"}], "energy_above_that_mixture_meV_per_atom": 1}, "structure": {"cell": {"a": 8.2, "c": 5.589}, "sites": [["Ti", "2c", "1/3", "2/3", 0], ["Ti", "2d", "1/3", "2/3", 0.5], ["Ti", "6k", 0.2714, 0, 0.2684], ["Sn", "1a", 0, 0, 0], ["Sn", "6k", 0.3856, 0, 0.7562]], "relaxed_in": "r²SCAN", "before_relaxation": {"source": "a guess, made by putting other elements into another crystal's structure, and relaxing or resizing it with learned potentials", "space_group": "P-31m", "cell": {"a": 8.203, "c": 5.581}, "sites": [["Ti", "2c", "1/3", "2/3", 0], ["Ti", "2d", "1/3", "2/3", 0.5], ["Ti", "6k", 0.2685, 0, 0.2737], ["Sn", "1a", 0, 0, 0], ["Sn", "6k", 0.3868, 0, 0.7576]]}}, "notes_on_the_results": {"notes": ["The relaxed crystal is itself among the listed phases, one built by analogy with a form of Zr₁₀Sn₇.", "The magnetic order is undecided, since the lowest states are too close to rank with confidence. DFT often gives a metal weak moments that the real one lacks, so this one's may not be real.", "In its magnetic order, a distortion shifts atoms by up to 0.02 Å, which is averaged out in the structure that is given."]}, "run_times": {"relaxation_and_ground_state": ["The learned potential PET-MAD, first guess at the structure, which DFT may not use (17 atoms): 8 s on 4 vCPUs (AMD EPYC).", "r²SCAN single point, 2 runs (17 atoms): 22 s (175 k-points, light settings) and 28 s (36 k-points, spin-polarised) on 4 vCPUs (Intel Xeon).", "r²SCAN single point, 25 runs (spin-polarised): from 10 s (17 atoms, 175 k-points, light settings) to 3.1 min (34 atoms, 96 k-points, light settings) on 16 vCPUs, summing to 29 min.", "r²SCAN relaxation, 3 runs (spin-polarised, 5 steps): from 42 s (17 atoms, 175 k-points) to 2.6 min (34 atoms, 81 k-points) on 16 vCPUs (Intel Xeon), summing to 5.5 min.", "r²SCAN single point with band energies (34 atoms, 180 k-points, bands at 50 k-points, spin-polarised): 3.0 min on 16 vCPUs (Intel Xeon).", "r²SCAN single point with density of states (34 atoms, 48 k-points, 384-point k-mesh for the density of states, spin-polarised): 60 s on 16 vCPUs (Intel Xeon).", "r²SCAN+SOC single point with density of states (34 atoms, 48 k-points, 384-point k-mesh for the density of states): 3.6 min on 16 vCPUs (Intel Xeon).", "Together these used 11 vCPU-hours."]}}